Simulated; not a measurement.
{"formula": "Ni3CoSe8", "space_group": "C2/m", "property": "orbital make-up of the electronic states", "method": {"name": "r²SCAN+rVV10, with Löwdin's projections of the states", "program": "our DFT code", "known_error": "In our tests on 61 crystals, our DFT code and VASP agreed within 0.05 eV on a centre and 1 point on a share nine times in ten, but another choice of orbitals often changes a share by 10 to 60% of itself, and typically moves a centre by 0.1 eV, or by 0.3 for an early metal's d and 0.7 for a metal's p."}, "notes": ["Our DFT code projects the states on free atoms' orbitals, made orthogonal by Löwdin's method, and our own script averages over energy, so counts and shares are approximate.", "A shell's centre is the mean energy of the middle 80% of its filled states, over all its element's atoms, and its marks are the means around their 10% and 90% points. Its count includes its share of the bonds, so a formally empty shell has one too.", "Energies are from the Fermi level, and states are counted down to −12 eV, or −17 for Se 4p. A shell may have gaps between its marks, so its centre is a mean and needn't be a level. Weight in a distant band can pull a mark far out, and the centre too.", "Densities of states are of both spins, and are converged to about 5%, except beside narrow peaks and in dips. Those at the Fermi level are averaged over about 0.1 eV, so beside a steep edge they take in its tail.", "The rest of the states lies in shells that aren't named, such as most elements' outer s, or in no orbital, as between the atoms. Most metals' empty p shells aren't projected on, so their neighbours' counts and shares take in part of that weight.", "These states are calculated without spin–orbit coupling, which would split Se 4p."], "values": {"filled_shells": {"Ni 3d": {"electrons_per_atom": 8.6, "centre_eV": -2.82, "lower_mark_eV": -4.5, "upper_mark_eV": -1.6}, "Co 3d": {"electrons_per_atom": 7.7, "centre_eV": -1.91, "lower_mark_eV": -4.1, "upper_mark_eV": -0.8}, "Se 4p": {"electrons_per_atom": 4.3, "centre_eV": -3.68, "lower_mark_eV": -6.1, "upper_mark_eV": -1.0}}, "states_at_the_fermi_level_per_eV_per_atom": 0.28, "mean_states_per_eV_per_atom_in_ranges_from_the_fermi_level": {"−1.5 to 0 eV": 0.65, "−0.3 to 0 eV": 0.29, "0 to 0.3 eV": 0.32, "0 to 1.5 eV": 0.6}, "shares_at_the_fermi_level_percent": {"Se 4p": 62, "Ni 3d": 25, "Co 3d": 8, "the rest": 5}, "states_at_the_fermi_level_per_eV_per_atom_of_its_element": {"Ni 3d": 0.27, "Co 3d": 0.27, "Se 4p": 0.26}}, "structure": {"cell": {"a": 12.252, "b": 7.072, "c": 5.007, "beta": 90.22}, "sites": [["Ni", "2a", 0, 0, 0], ["Ni", "4e", 0.25, 0.25, 0], ["Co", "2b", 0, 0.5, 0], ["Se", "4i", 0.1671, 0, 0.2362], ["Se", "4i", 0.3349, 0, 0.7567], ["Se", "8j", 0.0819, 0.253, 0.7566]], "relaxed_in": "r²SCAN+rVV10", "starting_structure": "a calculated one from the Alexandria database"}, "ground_state": {"method": "r²SCAN+rVV10", "program": "our DFT code", "energy_above_hull_meV_per_atom": 1, "magnetic_order": "none"}, "notes_on_the_results": {"notes": ["Within 1.5 eV of the Fermi level the density of states, per eV and atom and averaged over about 0.1 eV, is highest (1.10) at −1.10 eV. Within 1.5 eV of the Fermi level it is lowest (0.28) at the Fermi level.", "The remaining notes are on the crystal's structure and ground state.", "The crystal's structure is within 0.1 Å of space group P-3m1."]}, "run_times": {"this_property": ["Our DFT code, r²SCAN+rVV10 single point with density of states (12 atoms, 252 k-points, 1,573-point k-mesh for the density of states): 57 s on 16 vCPUs (AMD EPYC)."]}}